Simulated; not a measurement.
{"formula": "MnCoNiSn", "space_group": "F-43m", "property": "orbital make-up of the electronic states", "method": {"name": "r²SCAN, with Löwdin's projections of the states", "program": "our DFT code", "known_error": "In our tests on 61 crystals, our DFT code and VASP agreed within 0.05 eV on a centre and 1 point on a share nine times in ten, but another choice of orbitals often changes a share by 10 to 60% of itself, and typically moves a centre by 0.1 eV, or by 0.3 for an early metal's d and 0.7 for a metal's p."}, "notes": ["Our DFT code projects the states on free atoms' orbitals, made orthogonal by Löwdin's method, and our own script averages over energy, so counts and shares are approximate.", "A shell's centre is the mean energy of the middle 80% of its filled states, over all its element's atoms, and its marks are the means around their 10% and 90% points. Its count includes its share of the bonds, so a formally empty shell has one too.", "Energies are from the Fermi level, and states are counted down to −12 eV, or −17 for Sn 5s and Sn 5p. A shell may have gaps between its marks, so its centre is a mean and needn't be a level. Weight in a distant band can pull a mark far out, and the centre too.", "Densities of states are of both spins, and are converged to about 5%, except beside narrow peaks and in dips. Those at the Fermi level are averaged over about 0.1 eV, so beside a steep edge they take in its tail.", "The rest of the states lies in shells that aren't named, such as most elements' outer s, or in no orbital, as between the atoms. Most metals' empty p shells aren't projected on, so their neighbours' counts and shares take in part of that weight.", "These states are calculated without spin–orbit coupling, which would split Sn 5p.", "The remaining notes are on the crystal's structure and ground state.", "r²SCAN can give a metal moments that are too large, or that the real one lacks, and can choose the wrong order."], "values": {"filled_shells": {"Mn 3d": {"electrons_per_atom": 5.6, "centre_eV": -3.08, "lower_mark_eV": -4.9, "upper_mark_eV": -1.5}, "Co 3d": {"electrons_per_atom": 7.9, "centre_eV": -2.57, "lower_mark_eV": -4.4, "upper_mark_eV": -1.3}, "Ni 3d": {"electrons_per_atom": 8.9, "centre_eV": -2.66, "lower_mark_eV": -4.2, "upper_mark_eV": -1.7}, "Sn 5s": {"electrons_per_atom": 1.4, "centre_eV": -9.08, "lower_mark_eV": -10.7, "upper_mark_eV": -4.4}, "Sn 5p": {"electrons_per_atom": 3.4, "centre_eV": -4.48, "lower_mark_eV": -6.7, "upper_mark_eV": -1.4}}, "states_at_the_fermi_level_per_eV_per_atom": 0.22, "mean_states_per_eV_per_atom_in_ranges_from_the_fermi_level": {"−1.5 to 0 eV": 0.5, "−0.3 to 0 eV": 0.18, "0 to 0.3 eV": 0.36, "0 to 1.5 eV": 0.49}, "shares_at_the_fermi_level_percent": {"Ni 3d": 28, "Sn 5p": 23, "Mn 3d": 16, "Co 3d": 13, "Sn 5s": 4, "the rest": 16}, "states_at_the_fermi_level_per_eV_per_atom_of_its_element": {"Mn 3d": 0.14, "Co 3d": 0.12, "Ni 3d": 0.25, "Sn 5s": 0.034, "Sn 5p": 0.2}}, "structure": {"cell": {"a": 6.037}, "sites": [["Mn", "4a", 0, 0, 0], ["Co", "4c", 0.25, 0.25, 0.25], ["Ni", "4d", 0.75, 0.75, 0.75], ["Sn", "4b", 0.5, 0.5, 0.5]], "relaxed_in": "r²SCAN", "starting_structure": "a calculated one from the Materials Project"}, "ground_state": {"method": "r²SCAN", "program": "our DFT code", "energy_above_hull_meV_per_atom": 0, "magnetic_order": "ferromagnetic"}, "notes_on_the_results": {"notes": ["Within 1.5 eV of the Fermi level the density of states, per eV and atom and averaged over about 0.1 eV, is highest (1.34) at −1.40 eV. Within 1.5 eV of the Fermi level it is lowest (0.098) at +1.20 eV."]}, "run_times": {"this_property": ["Our DFT code, r²SCAN single point with density of states (4 atoms, 10×10×10 k-mesh, 19×19×19 k-mesh for the density of states, spin-polarised): 51 s on 4 vCPUs (AMD EPYC)."]}}